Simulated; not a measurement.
{"material": "AlN with Hf on 6.25% of the cation sites and compensating vacancies on 2.08% of the cation sites, as a (0001) film at -1% biaxial strain", "series": ["AlN with 3 Hf on cation sites and 1 cation vacancy, in a cell of 48 formula units, as a film: the strain changes", "AlN with 3 X on cation sites and 1 cation vacancy, in a cell of 48 formula units, as a film at -1% strain: the element X changes"], "method": "Plane-wave PAW DFT in our DFT code, with static nuclei, in a neutral periodic cell of 48 formula units, Al44Hf3N48. Structures were searched with the learned potential PET-MAD, which also proposed the steps, and relaxed on r²SCAN+rVV10's forces at the k-point (¼, ¼, ¼). Values in r²SCAN, PBEsol and LDA are each relaxed again in that functional, on its own lattice, and HSE06's are single points on the r²SCAN+rVV10 structures. Energies, gaps and charges are taken on four k-points that include Γ, after a search for lower electronic states, which also tries spin in the main method, and in the others if the gap is narrow. A gap is between the last filled and the first empty level there, a defect's included. The smooth cutoff is centred at 570 eV, or 510 eV in HSE06. The film is a bulk cell with no surfaces, whose plane is held at this strain from the same composition's stress-free wurtzite phase (positive is tensile). Its height is free. The cations are in one fixed quasi-random arrangement. Coordinations are Hoppe's effective ones, with their weighted bond lengths. PET-MAD tried each compensating vacancy or guest anion on each site in turn, separately in each stress-free phase. The layered structure is the wurtzite's own cell, relaxed with each column's mean buckling held at zero, so it needn't be a minimum. Two cells' levels are lined up by the mean electrostatic potential at their N atoms. There is no vibrational, surface or interface energy.", "known_errors": ["The checks against measurements give mean differences, for r²SCAN+rVV10 unless another method is named. Our marks were set beforehand. A value's is in brackets, and changes between compositions or stresses have to be within 50% of their size, with 80% going the right way.", "The lattice constant a, against AlScN and GaScN films: 0.8% off on 13 values (mark 1%); the changes are 31% off; 9 of 9 go the right way. This met our marks.", "The ratio c/a, against AlScN, AlBN, GaScN and ZnMgO films: 0.9% off on 20 values (mark 1.5%); the changes are 33% off; 12 of 12 go the right way. This met our marks.", "The HSE06 gap, against AlScN, AlBN, AlYN and ZnMgO films: 12% off on 13 values (mark 10%); the changes are 39% off; 7 of 8 go the right way. This missed our marks.", "The dopant's share past which rock salt is lower than wurtzite, against where it first appears in films: 33% off on 4 values (mark 25%). This missed our marks. It's 49% against 35 to 40% in AlScN, 37% against 58% in ZnMgO, and 19% against 30% in AlCrN.", "Other dopants weren't checked, nor the effects of vacancies or strain.", "VASP's r²SCAN+rVV10 differs by 1% on 7 energies (of 339 meV per formula unit on average).", "In undoped crystals, on 33 energies (of 350 meV per formula unit on average), the differences from the RPA are 3% for r²SCAN+rVV10, 5% for r²SCAN, 9% for PBEsol, 6% for LDA and 4% for HSE06.", "A doped cell's stress-free phases are searched twice, the second time harder. So a lower form may remain.", "Another quasi-random arrangement of the dopants changed 36 energies between phases by 5% on average, and 27 meV per formula unit at most."], "energy_over_the_wurtzite_phase_meV_per_formula_unit": {"layered hexagonal (held flat)": {"r²SCAN+rVV10": 424.0, "r²SCAN": 427.7, "PBEsol": 386.4, "LDA": 396.2, "HSE06": 421.0, "methods_agree_on_the_sign": "yes"}}, "lowest_of_these": {"r²SCAN+rVV10": "wurtzite", "r²SCAN": "wurtzite", "PBEsol": "wurtzite", "LDA": "wurtzite", "HSE06": "wurtzite"}, "changes": {"from": "AlN with Hf on 6.25% of the cation sites and compensating vacancies on 2.08% of the cation sites, as a (0001) film at 0% biaxial strain", "the layered hexagonal (held flat) phase's energy over the wurtzite phase's, in meV per formula unit": {"r²SCAN+rVV10": 71.1, "r²SCAN": 69.4, "PBEsol": 69.6, "LDA": 73.0, "HSE06": 69.9, "methods_agree_on_the_sign": "yes"}, "the wurtzite phase's gap, in eV": {"r²SCAN+rVV10": 0.01, "r²SCAN": 0.03, "PBEsol": 0.04, "LDA": -0.03, "HSE06": 0.05, "methods_agree_on_the_sign": "too close to tell"}, "the wurtzite phase's last filled and first empty levels, in eV": {"HSE06": [0.02, 0.07]}}, "phases": {"wurtzite": {"search": "PET-MAD relaxed 17 starts, of which 17 kept this phase, and r²SCAN+rVV10 refined 1.", "r²SCAN+rVV10": {"a_A": 3.107, "c_A": 5.027, "c_over_a": 1.618, "mean_u": 0.3826, "least_and_most_buckling_of_a_column_A": [0.11, 0.66], "volume_per_cation_site_A3": 21.02, "by_element": {"Al": {"coordination": 4.0, "bond_A": 1.883, "bader_charge_e": 2.5}, "Hf": {"coordination": 4.2, "bond_A": 2.04, "bader_charge_e": 2.34}, "N": {"coordination": 3.9, "bond_A": 1.889, "bader_charge_e": -2.44}}, "mean_stress_in_the_plane_GPa": -4.5}, "r²SCAN": {"a_A": 3.111, "c_A": 5.035}, "PBEsol": {"a_A": 3.116, "c_A": 5.037}, "LDA": {"a_A": 3.091, "c_A": 4.997}, "gap_eV": {"r²SCAN+rVV10": 3.19, "r²SCAN": 3.21, "PBEsol": 2.58, "LDA": 2.65, "HSE06": 3.96}, "lowest_sites_found": [{"what": "cation vacancy", "bonded_sites": ["N", "N", "N", "N"], "nearest_dopant_A": 3.1}]}, "layered hexagonal (held flat)": {"r²SCAN+rVV10": {"a_A": 3.107, "c_A": 4.551, "c_over_a": 1.465, "mean_u": 0.5, "least_and_most_buckling_of_a_column_A": [0.0, 0.0], "volume_per_cation_site_A3": 19.02, "by_element": {"Al": {"coordination": 3.3, "bond_A": 1.805, "bader_charge_e": 2.52}, "Hf": {"coordination": 4.3, "bond_A": 2.0, "bader_charge_e": 2.33}, "N": {"coordination": 3.3, "bond_A": 1.813, "bader_charge_e": -2.46}}, "mean_stress_in_the_plane_GPa": -35.6}, "r²SCAN": {"a_A": 3.111, "c_A": 4.572}, "PBEsol": {"a_A": 3.116, "c_A": 4.541}, "LDA": {"a_A": 3.091, "c_A": 4.489}, "gap_eV": {"r²SCAN+rVV10": 3.17, "r²SCAN": 3.22, "PBEsol": 2.64, "LDA": 2.6, "HSE06": 3.91}, "last_filled_and_first_empty_levels'_shifts_from_the_wurtzite_phase_eV": {"HSE06": [0.05, 0.0]}}}, "r²SCAN+rVV10_structure_of_the_wurtzite_phase": {"cell_A": [[9.321, 0.0, 0.0], [0.0, 10.763, 0.0], [0.0, 0.0, 10.055]], "fractional_positions": {"Al": "0.9994 0.0010 0.9999; 0.1659 0.2518 0.0012; 0.0024 0.1668 0.2513; 0.1651 0.4183 0.2501; 0.9954 0.9994 0.5033; 0.1641 0.2548 0.5020; 0.0018 0.1672 0.7511; 0.1624 0.4200 0.7509; 0.9995 0.5010 0.9990; 0.1652 0.7481 0.9986; 0.0041 0.6666 0.2515; 0.1629 0.9143 0.2449; 0.9981 0.4999 0.5011; 0.1613 0.7449 0.5038; 0.9923 0.6680 0.7479; 0.1608 0.9143 0.7552; 0.3328 0.9997 0.0008; 0.5015 0.2476 0.0050; 0.3305 0.1694 0.2473; 0.4975 0.4116 0.2538; 0.5037 0.2512 0.4984; 0.3304 0.1675 0.7569; 0.3319 0.5022 0.0043; 0.4971 0.7502 0.9942; 0.3277 0.6688 0.2515; 0.5001 0.9209 0.2455; 0.3288 0.5038 0.4948; 0.5037 0.7451 0.5064; 0.3295 0.6743 0.7473; 0.5041 0.9123 0.7535; 0.6685 0.9996 0.9991; 0.8351 0.2488 0.9999; 0.6689 0.1655 0.2506; 0.8386 0.4095 0.2516; 0.6726 0.9991 0.5014; 0.8348 0.2495 0.5024; 0.6704 0.1632 0.7504; 0.8370 0.4165 0.7495; 0.6713 0.4961 0.0023; 0.8362 0.7519 0.9931; 0.8381 0.9221 0.2511; 0.6726 0.5011 0.4986; 0.8326 0.7497 0.5070; 0.8335 0.9134 0.7481", "Hf": "0.3342 0.9961 0.5016; 0.5015 0.4224 0.7455; 0.6674 0.6678 0.2263", "N": "0.0024 0.0037 0.1888; 0.1659 0.2528 0.1901; 0.0021 0.1661 0.4413; 0.1644 0.4180 0.4383; 0.0019 0.0036 0.6912; 0.1684 0.2529 0.6916; 0.0021 0.1673 0.9402; 0.1680 0.4177 0.9408; 0.9989 0.5003 0.1887; 0.1657 0.7490 0.1875; 0.9981 0.6636 0.4386; 0.1552 0.9099 0.4354; 0.9999 0.4997 0.6895; 0.1612 0.7514 0.6913; 0.0003 0.6654 0.9384; 0.1659 0.9161 0.9439; 0.3303 0.0025 0.1942; 0.4998 0.2464 0.1932; 0.3324 0.1759 0.4371; 0.4987 0.4181 0.4442; 0.3298 0.0021 0.7038; 0.4990 0.2385 0.6872; 0.3334 0.1681 0.9449; 0.5003 0.4159 0.9508; 0.3342 0.5007 0.1933; 0.4811 0.7596 0.1862; 0.3313 0.6690 0.4379; 0.5132 0.9122 0.4330; 0.3190 0.5088 0.6824; 0.4792 0.7609 0.6835; 0.3317 0.6653 0.9381; 0.5005 0.9183 0.9423; 0.6685 0.0001 0.1883; 0.8361 0.2456 0.1895; 0.6680 0.1662 0.4401; 0.8365 0.4133 0.4382; 0.6668 0.9998 0.6897; 0.8360 0.2476 0.6912; 0.6669 0.1671 0.9404; 0.8355 0.4145 0.9397; 0.6682 0.4799 0.1926; 0.8522 0.7610 0.1869; 0.6681 0.6657 0.4373; 0.8342 0.9176 0.4383; 0.6790 0.4884 0.6795; 0.8459 0.7585 0.6856; 0.6670 0.6650 0.9937; 0.8341 0.9191 0.9385"}}, "run_times": ["one phase's search with PET-MAD, and its r²SCAN+rVV10 relaxations in our DFT code (95 atoms): 683 s on 4 vCPUs (AMD EPYC).", "one phase's search with PET-MAD, and its r²SCAN+rVV10 relaxations in our DFT code (95 atoms): 652 s on 8 vCPUs (AMD EPYC).", "one phase's r²SCAN+rVV10 relaxations in our DFT code as a clamped film, with starts and steps from PET-MAD (95 atoms): 255 s on 8 vCPUs (Intel Xeon).", "one route's r²SCAN+rVV10 relaxations and elastic bands in our DFT code, with starts and steps from PET-MAD (95 atoms): 732 s on 8 vCPUs (AMD EPYC 9755).", "r²SCAN+rVV10 single points in our DFT code, with a search for lower electronic states and Bader charges (95 atoms): 462 s on 8 vCPUs (AMD EPYC 9755).", "the phases, bands and saddle relaxed again in r²SCAN, in our DFT code, with steps from PET-MAD (95 atoms): 368 s on 8 vCPUs (AMD EPYC 9755).", "r²SCAN single points in our DFT code, with a search for lower electronic states (95 atoms): 151 s on 8 vCPUs (AMD EPYC 9755).", "the phases, bands and saddle relaxed again in PBEsol, in our DFT code, with steps from PET-MAD (95 atoms): 402 s on 8 vCPUs (AMD EPYC 9755).", "PBEsol single points in our DFT code, with a search for lower electronic states (95 atoms): 45 s on 8 vCPUs (AMD EPYC 9755).", "the phases, bands and saddle relaxed again in LDA, in our DFT code, with steps from PET-MAD (95 atoms): 297 s on 8 vCPUs (AMD EPYC 9755).", "LDA single points in our DFT code, with a search for lower electronic states (95 atoms): 38 s on 8 vCPUs (AMD EPYC 9755).", "HSE06 single points in our DFT code, with a search for lower electronic states (95 atoms): 23 s on one H100."]}